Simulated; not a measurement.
{"material": "amorphous SiO₂/largely crystalline HfO₂ with an oxide layer of 75% Ca and 25% La", "family": "dipole layers between amorphous silica and largely crystalline hafnia", "design": {"dopant": "La", "codopant": "Ca", "share": 75}, "added_cations_1e14_per_cm2": {"Ca": 5.44, "La": 1.81}, "method": "Learned potentials made this structure. NEP89 quenched the two films, and PET-MAD relaxed them, and then, with every mass set to 25 u, melted the middle of the stack at 5000 K, held it at 3200 K for 4.5 ps, cooled it to 1400 K in 9 ps and then to 100 K, and relaxed it. r²SCAN at 500 eV (PAW, Γ point, dipole correction) then relaxed it for up to 12 steps, towards 0.12 eV/Å. Atoms tagged 0 stayed where the potentials put them, and those tagged 2 moved as one body. The undoped stacks' and crystalline oxides' values were calculated beforehand in the DFT code, with the same PAW files. A threshold shift is the vacuum step of a blank, which is the same stack with a layer of HfO₂, less this stack's.", "check_against_measurements": "This method missed its check: for six elements, differences between mean shifts were 0.32 V off, where 0.25 was allowed and predicting no change gives 0.44. That supports a large change's direction, and not its size. The other quantities are unchecked. No measured shift was compared for Ca.", "limits": "There is no silicon channel, gate metal or fixed charge, and the layer was put at the interface by hand. The potentials have no explicit long-range electrostatics. PET-MAD's energies favour large dipoles more than r²SCAN's do, so it probably exaggerates differences between layers. The slab's free faces can set its gap. The melt's height is fixed by an assumed volume for each oxide, which the added thickness mostly repeats.", "note": "This is one small glass. Its step scatters from glass to glass by 0.6 to 1.2 V, depending on the layer, so only the mean of many is a prediction. A state's shares are as the DFT code divides it among the atoms, and another division would give other shares.", "zero_of_the_shifts": "The blank only adds HfO₂ to HfO₂, which should shift nothing, yet its vacuum step lies 0.26 ± 0.05 V from that of the stack with no layer, for an unknown cause. So the zero of these shifts is unsure by about that much, and those from the blank were mostly more negative than the measured ones.", "threshold_shift_of_all_cells_V": {"mean": -0.811, "standard_error": 0.077, "cells": 128, "mean_from_the_stack_with_no_layer": -0.547}, "r2SCAN": {"vacuum_step_hafnia_less_silica_eV": -0.075, "slab_gap_eV": 4.053, "highest_filled_state_shares": {"O": 0.96, "Si": 0.0, "Hf": 0.04, "La": 0.0, "Ca": 0.0}, "lowest_empty_state_shares": {"O": 0.7, "Si": 0.2, "Hf": 0.01, "La": 0.04, "Ca": 0.05}, "threshold_shift_V": -1.782, "largest_force_left_eV_per_angstrom": 0.294, "dopants": {"Ca": {"effective_coordination_number": 4.67, "oxygen_bond_angstrom": 2.33, "share_of_its_oxygens_on_Si": 0.26, "share_of_its_oxygens_on_Hf": 0.74}, "La": {"effective_coordination_number": 5.2, "oxygen_bond_angstrom": 2.395, "share_of_its_oxygens_on_Si": 0.33, "share_of_its_oxygens_on_Hf": 0.67}}, "Si_O_Si_bridges": 45, "oxygens_on_one_Si": 6, "O_O_bonds": 0}, "structure_from_the_learned_potentials": {"cell_angstrom": [10.5, 10.5, 29.0], "elements": "O O Si O Si O O O O O Si Si O O O O O O O Si O O Si O O O O O Si O O O O Si O Si O Si O O Si O O O Si O O O Si O Si Si Si Si Si O O O O O O O O O Si Si Si Si O Si O Si Hf O O O Hf Hf O O O O O O Hf Hf O O O O O O O O O O O O O O O Hf Hf O O Hf Hf O O Hf Hf O O O Hf O O Hf Hf Hf O Hf O O O O O Hf O O Hf Hf O Hf O O O O Hf Hf O O Hf Hf O O La Ca O O Ca O Ca La O O O O Ca Ca Ca", "tags": "00010011011110000011101100110101000001010110010010111111110011111000000011221221212122212111122122222211211112222122112211212112221121111212111211111111111111111", "positions_angstrom": [[3.497, 2.172, 6.335], [4.709, 10.22, 8.662], [0.591, 2.062, 8.697], [7.406, 2.54, 9.448], [2.102, 1.363, 6.345], [1.678, 7.81, 5.237], [0.551, 2.35, 10.284], [5.409, 8.59, 14.702], [9.574, 1.588, 8.353], [8.827, 0.354, 10.453], [7.06, 4.066, 9.798], [9.596, 5.236, 11.398], [5.888, 4.422, 10.887], [1.025, 2.388, 5.68], [9.637, 4.157, 6.428], [4.038, 8.484, 5.889], [7.383, 0.137, 8.304], [5.687, 0.768, 6.495], [4.815, 7.115, 10.887], [4.683, 5.44, 11.217], [10.414, 6.061, 10.27], [10.448, 8.305, 8.97], [4.597, 1.019, 9.692], [8.378, 4.604, 10.562], [1.365, 6.654, 7.618], [8.922, 6.267, 8.048], [8.316, 7.636, 10.352], [2.339, 7.791, 9.903], [2.509, 8.99, 5.995], [1.016, 10.374, 11.318], [2.26, 10.498, 5.47], [3.152, 1.009, 10.418], [4.19, 7.248, 8.266], [8.236, 1.189, 9.172], [9.948, 6.637, 5.702], [6.011, 10.142, 7.636], [7.526, 5.428, 6.008], [3.676, 6.916, 9.71], [5.747, 3.474, 6.41], [7.289, 2.505, 12.44], [4.978, 2.168, 6.949], [9.472, 9.102, 12.274], [10.469, 4.088, 12.192], [4.911, 2.234, 8.592], [9.001, 5.64, 6.556], [7.124, 8.141, 12.802], [5.216, 6.1, 6.37], [1.629, 1.094, 7.893], [0.403, 2.536, 11.878], [0.963, 3.523, 8.057], [6.758, 9.196, 14.068], [9.477, 7.06, 9.344], [6.053, 1.502, 12.483], [2.399, 0.657, 11.833], [8.475, 7.84, 11.983], [3.485, 5.322, 10.091], [7.948, 9.386, 15.115], [1.879, 2.155, 12.466], [6.573, 4.87, 8.462], [2.074, 9.091, 7.548], [4.897, 2.264, 13.357], [5.641, 1.01, 10.938], [9.905, 1.403, 12.538], [3.196, 10.332, 12.932], [9.911, 0.018, 11.609], [6.244, 4.941, 6.856], [4.938, 7.596, 6.898], [1.471, 7.997, 8.543], [6.199, 8.6, 7.17], [1.042, 6.544, 6.018], [1.518, 5.007, 5.735], [0.704, 3.779, 6.454], [0.283, 9.131, 18.213], [9.427, 2.665, 17.16], [6.328, 6.459, 21.948], [9.828, 3.936, 21.758], [7.896, 4.163, 16.906], [8.078, 5.343, 22.24], [8.074, 9.223, 23.694], [9.59, 0.18, 17.696], [6.328, 3.934, 21.756], [7.472, 2.788, 18.858], [2.828, 6.458, 21.949], [1.177, 5.424, 15.804], [4.577, 5.344, 22.24], [1.076, 0.096, 22.226], [8.081, 6.784, 23.76], [3.122, 1.356, 18.62], [9.827, 1.215, 21.94], [9.288, 8.009, 18.966], [8.048, 5.388, 20.131], [7.52, 5.677, 15.637], [5.318, 1.963, 16.9], [4.575, 9.224, 23.698], [4.578, 6.783, 23.763], [1.161, 5.369, 20.174], [6.325, 9.187, 21.744], [4.576, 3.97, 23.709], [9.828, 6.461, 21.938], [4.576, 1.528, 23.754], [9.828, 9.19, 21.742], [6.328, 7.933, 23.33], [5.777, 1.275, 18.803], [4.748, 0.095, 20.215], [2.828, 9.184, 21.744], [9.877, 6.21, 19.47], [3.117, 9.869, 19.084], [2.803, 4.19, 18.484], [4.404, 5.395, 12.764], [1.077, 5.344, 22.239], [9.828, 7.931, 23.325], [1.078, 3.97, 23.711], [1.077, 1.527, 23.757], [3.435, 6.422, 17.357], [2.828, 7.933, 23.331], [2.827, 1.21, 21.938], [1.195, 7.192, 18.569], [6.074, 8.831, 19.374], [9.828, 2.677, 23.338], [6.327, 2.676, 23.336], [5.24, 9.966, 17.954], [4.246, 3.618, 17.016], [8.076, 3.97, 23.712], [9.451, 5.307, 17.77], [2.826, 3.934, 21.755], [4.636, 5.462, 20.153], [6.691, 7.608, 18.051], [4.576, 0.094, 22.224], [1.073, 6.782, 23.76], [6.327, 1.211, 21.942], [9.288, 1.7, 18.9], [2.947, 6.311, 19.273], [8.077, 1.528, 23.758], [2.57, 2.767, 19.842], [0.609, 2.484, 19.4], [4.099, 8.05, 19.536], [1.224, 10.1, 19.81], [1.076, 9.222, 23.696], [1.827, 7.247, 16.293], [8.077, 0.097, 22.225], [6.037, 4.684, 17.716], [2.773, 7.152, 14.566], [6.284, 4.396, 19.696], [2.827, 2.676, 23.334], [7.466, 0.221, 19.561], [7.558, 2.946, 15.384], [6.545, 4.234, 13.809], [0.84, 3.819, 17.264], [4.86, 2.886, 19.646], [2.296, 9.236, 17.384], [8.685, 0.99, 15.61], [9.03, 6.344, 12.473], [5.407, 6.793, 16.353], [2.641, 4.645, 14.235], [4.688, 4.689, 15.388], [6.382, 0.138, 13.37], [2.749, 2.918, 15.867], [0.09, 8.275, 16.347], [4.144, 0.929, 15.022], [3.963, 8.153, 13.057], [8.499, 7.545, 16.588]]}, "structure_after_r2SCAN": {"cell_angstrom": [10.5, 10.5, 29.0], "elements": "O O Si O Si O O O O O Si Si O O O O O O O Si O O Si O O O O O Si O O O O Si O Si O Si O O Si O O O Si O O O Si O Si Si Si Si Si O O O O O O O O O Si Si Si Si O Si O Si Hf O O O Hf Hf O O O O O O Hf Hf O O O O O O O O O O O O O O O Hf Hf O O Hf Hf O O Hf Hf O O O Hf O O Hf Hf Hf O Hf O O O O O Hf O O Hf Hf O Hf O O O O Hf Hf O O Hf Hf O O La Ca O O Ca O Ca La O O O O Ca Ca Ca", "tags": "00010011011110000011101100110101000001010110010010111111110011111000000011221221212122212111122122222211211112222122112211212112221121111212111211111111111111111", "positions_angstrom": [[3.497, 2.172, 6.335], [4.709, 10.22, 8.662], [0.591, 2.062, 8.697], [7.412, 2.542, 9.42], [2.102, 1.363, 6.345], [1.678, 7.81, 5.237], [0.53, 2.36, 10.27], [5.219, 8.245, 14.529], [9.574, 1.588, 8.353], [8.789, 0.326, 10.432], [7.049, 4.051, 9.801], [9.605, 5.212, 11.396], [5.835, 4.325, 10.853], [1.025, 2.388, 5.68], [9.637, 4.157, 6.428], [4.038, 8.484, 5.889], [7.383, 0.137, 8.304], [5.687, 0.768, 6.495], [4.76, 6.964, 10.876], [4.58, 5.287, 11.16], [10.418, 5.994, 10.227], [10.448, 8.305, 8.97], [4.571, 1.003, 9.671], [8.336, 4.598, 10.613], [1.365, 6.654, 7.618], [8.922, 6.267, 8.048], [8.328, 7.595, 10.333], [2.336, 7.74, 9.895], [2.509, 8.99, 5.995], [0.948, 10.359, 11.208], [2.26, 10.498, 5.47], [3.116, 1.027, 10.378], [4.19, 7.248, 8.266], [8.236, 1.189, 9.172], [9.948, 6.637, 5.702], [6.011, 10.142, 7.636], [7.526, 5.428, 6.008], [3.65, 6.829, 9.674], [5.747, 3.474, 6.41], [7.225, 2.26, 12.37], [4.978, 2.168, 6.949], [9.417, 9.086, 12.27], [10.457, 4.041, 12.179], [4.911, 2.234, 8.592], [9.001, 5.64, 6.556], [7.053, 7.972, 12.678], [5.216, 6.1, 6.37], [1.629, 1.094, 7.893], [0.357, 2.486, 11.861], [0.963, 3.523, 8.057], [6.569, 8.924, 13.974], [9.493, 7.04, 9.344], [5.982, 1.277, 12.428], [2.34, 0.598, 11.758], [8.468, 7.788, 11.964], [3.446, 5.224, 9.955], [7.723, 9.092, 15.049], [1.833, 2.081, 12.437], [6.573, 4.87, 8.462], [2.074, 9.091, 7.548], [4.781, 2.035, 13.213], [5.63, 0.844, 10.862], [9.87, 1.359, 12.516], [3.08, 10.171, 12.805], [9.86, -0.016, 11.587], [6.244, 4.941, 6.856], [4.938, 7.596, 6.898], [1.471, 7.997, 8.543], [6.199, 8.6, 7.17], [1.042, 6.544, 6.018], [1.518, 5.007, 5.735], [0.704, 3.779, 6.454], [-0.028, 8.847, 18.011], [9.316, 2.379, 16.978], [6.123, 6.17, 21.637], [9.623, 3.647, 21.447], [7.789, 3.814, 16.739], [7.872, 5.055, 21.929], [7.868, 8.934, 23.383], [9.361, -0.06, 17.556], [6.122, 3.646, 21.446], [7.385, 2.57, 18.612], [2.622, 6.169, 21.639], [1.004, 5.1, 15.621], [4.372, 5.056, 21.929], [0.871, -0.193, 21.915], [7.875, 6.495, 23.449], [2.828, 1.011, 18.396], [9.621, 0.926, 21.629], [8.96, 7.709, 18.717], [7.864, 5.078, 19.855], [7.318, 5.364, 15.452], [5.222, 1.374, 16.792], [4.37, 8.935, 23.387], [4.372, 6.494, 23.452], [0.959, 5.034, 19.865], [6.119, 8.898, 21.434], [4.37, 3.681, 23.398], [9.622, 6.172, 21.627], [4.37, 1.239, 23.444], [9.622, 8.901, 21.432], [6.123, 7.644, 23.02], [5.922, 0.863, 18.726], [4.572, -0.257, 19.852], [2.622, 8.896, 21.433], [9.67, 5.926, 19.227], [2.747, 9.599, 18.988], [2.685, 3.879, 18.197], [4.217, 5.191, 12.672], [0.871, 5.055, 21.928], [9.622, 7.643, 23.014], [0.873, 3.681, 23.4], [0.871, 1.238, 23.446], [3.152, 6.246, 17.098], [2.622, 7.644, 23.02], [2.621, 0.922, 21.628], [0.93, 6.958, 18.419], [5.781, 8.188, 19.274], [9.622, 2.388, 23.027], [6.121, 2.388, 23.026], [6.007, 9.506, 17.896], [4.136, 3.022, 16.904], [7.87, 3.681, 23.402], [9.299, 5.044, 17.517], [2.62, 3.645, 21.444], [4.398, 5.169, 19.862], [6.314, 6.768, 18.107], [4.37, -0.194, 21.914], [0.867, 6.494, 23.45], [6.121, 0.922, 21.631], [9.197, 1.454, 18.834], [2.694, 5.99, 18.987], [7.871, 1.239, 23.448], [2.439, 2.48, 19.607], [0.518, 2.264, 19.23], [3.813, 7.764, 19.243], [0.883, 9.878, 19.648], [0.87, 8.934, 23.386], [1.541, 6.976, 16.058], [7.871, -0.191, 21.914], [5.829, 4.215, 17.395], [2.457, 6.933, 14.333], [6.083, 4.184, 19.37], [2.622, 2.388, 23.024], [7.705, 0.284, 19.732], [7.378, 2.622, 15.233], [6.38, 3.984, 13.729], [0.692, 3.487, 17.086], [4.742, 2.534, 19.255], [2.014, 8.983, 17.26], [8.484, 0.684, 15.566], [9.128, 6.35, 12.462], [5.171, 6.301, 16.179], [2.504, 4.27, 14.138], [4.482, 4.248, 15.268], [6.188, -0.115, 13.306], [2.652, 2.417, 15.667], [-0.216, 7.991, 16.171], [4.008, 0.621, 14.822], [3.697, 7.946, 12.944], [8.175, 7.242, 16.497]]}, "run_times": ["melt and quench of 2 cells with the learned potential PET-MAD, 64 runs (161 atoms): 1,942 to 5,912 s each on 4 vCPUs (AMD EPYC, Intel Xeon).", "r²SCAN relaxation, 128 runs (161 atoms): 113 to 760 s each on 16 vCPUs (AMD EPYC, Intel Xeon).", "HSE06 single point, 4 runs (161 atoms): 579 to 783 s each on 16 vCPUs (AMD EPYC, Intel Xeon)."]}